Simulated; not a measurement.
{"formula": "Ba3MgNb2O9", "space_group": "P-3m1", "property": "dielectric response", "method": {"name": "r²SCAN perturbation theory, at 0 K", "program": "dft", "known_error": "In our tests against measurements, in r²SCAN, electronic permittivities under 5, in transition metals' compounds, were typically 10% off (4 crystals), and static ones from 20 to 40 were 16% off (20, mostly measured at room temperature)."}, "notes": ["The indices and the reflectance, at normal incidence, hold well below the gap and above the vibrations, and the polarisability is by Clausius and Mossotti's relation. A single permittivity is a mean over directions, and the single index and the reflectance follow from the mean electronic permittivity. The principal indices are listed lowest first, and the birefringence is their spread.", "Tensors have x along a and y in the plane of a and b, and a Born tensor is that of the atom at its site's listed position, with a row for each direction of the field. An element's sites are numbered in the structure's order.", "The listed frequencies are harmonic, at Γ and transverse, with each degenerate set given once. Stability away from Γ wasn't calculated.", "The remaining notes are on the crystal's structure and ground state.", "In a wide-gap oxide of Ti, V, Nb, Ta, Mo or W, the gap in r²SCAN is typically 0 to 15% below the measured edge of absorption, by our tests."], "caution": "Some of these results are doubtful; see the notes after them.", "structure": {"cell": {"a": 5.785, "c": 7.1}, "sites": [["Ba", "1a", 0, 0, 0], ["Ba", "2d", "1/3", "2/3", 0.3331], ["Mg", "1b", 0, 0, 0.5], ["Nb", "2d", "1/3", "2/3", 0.8212], ["O", "3e", 0.5, 0, 0], ["O", "6i", 0.1718, 0.8282, 0.6745]], "relaxed_in": "r²SCAN", "starting_structure": "a measured one from the Crystallography Open Database"}, "values": {"static_permittivity": 39.1, "electronic_permittivity": 4.49, "ionic_permittivity": 34.6, "refractive_index": 2.12, "principal_refractive_indices": [2.096, 2.129, 2.129], "birefringence": 0.033, "reflectance_below_the_gap": 0.129, "electronic_polarisability_Å3_per_formula_unit": 26.4, "static_permittivity_tensor": [[45.3, 0, 0], [0, 45.3, 0], [0, 0, 26.8]], "electronic_permittivity_tensor": [[4.53, 0, 0], [0, 4.53, 0], [0, 0, 4.39]], "born_charges_e": [{"site": "Ba1", "mean": 2.71, "tensor": [[3.06, 0, 0], [0, 3.06, 0], [0, 0, 2.02]]}, {"site": "Ba2", "mean": 2.78, "tensor": [[2.62, 0, 0], [0, 2.62, 0], [0, 0, 3.1]]}, {"site": "Mg", "mean": 2.86, "tensor": [[2.81, 0, 0], [0, 2.81, 0], [0, 0, 2.98]]}, {"site": "Nb", "mean": 6.55, "tensor": [[6.77, 0, 0], [0, 6.77, 0], [0, 0, 6.12]]}, {"site": "O1", "mean": -2.95, "tensor": [[-1.88, 0, 0], [0, -4.21, -1.72], [0, -1.31, -2.78]]}, {"site": "O2", "mean": -2.56, "tensor": [[-2.87, 0.5, -0.6], [0.5, -2.3, 0.35], [-0.71, 0.41, -2.52]]}], "infrared_active_frequencies_cm-1": [99, 112, 138, 141, 165, 198, 261, 275, 315, 327, 403, 429, 482, 559, 612, 786], "permittivity_that_each_adds": [0.69, 0.2, 11.8, 2.77, 2.23, 11.0, 0.92, 3.51, 0.37, 0.11, 0.01, 0.03, 0.2, 0.36, 0.44, 0.0], "other_optical_frequencies_cm-1": [101, 102, 166, 171, 179, 257, 266, 294, 383, 434, 559, 783], "highest_polar_longitudinal_frequency_cm-1": 790}, "measured": ["The measured highest Raman-active phonon that isn't an LO mode is 789 cm⁻¹, by Raman spectroscopy, on a polycrystal (from a paper on the web site osti.gov).", "The measured static permittivity is 32, by microwave measurement at 11.8 GHz, on a polycrystal (Fukui et al., 1992).", "A measured frequency includes anharmonicity, which a harmonic one leaves out, and a mode that the measurement doesn't see can lie higher.", "A static permittivity can change greatly with temperature where a phonon is soft.", "Measured: static permittivity 32 (perovskite, ceramic, 2 mol% Mn added, at 9.9 GHz)."], "ground_state": {"method": "r²SCAN", "program": "dft", "energy_above_hull_meV_per_atom": 0, "magnetic_order": "none"}, "notes_on_the_results": {"notes": ["The k-mesh may be coarse for the vibrations. It wasn't refined further, since a small error in their forces would change the static permittivity by under 4%.", "Of the 34.6 that the ions add to the mean permittivity, 11.8 comes from the vibration at 138 cm⁻¹ (kinetic energy 45% O, 42% Ba and 12% Nb), 11.0 from that at 198 cm⁻¹ (57% O and 38% Nb) and 3.51 from that at 275 cm⁻¹ (40% O, 39% Mg and 19% Nb). The lowest vibration that adds 0.1 or more is at 99 cm⁻¹ (95% Ba), and adds 0.69. The polar vibrations' mean frequency, weighted by what each adds and taken over inverse squares, is 165 cm⁻¹.", "The lowest optical vibration's kinetic energy is 95% Ba, and the highest one's 99% O.", "The structure's symmetry forbids piezoelectricity."]}, "run_times": {"this_property": ["r²SCAN DFPT Γ-point phonons, permittivity and Born charges with their ground state (15 atoms, 4×4×4 k-mesh, 4×4×4 k-mesh for the density and further k-points of its own for the field's response): 44 s on 16 vCPUs (Intel Xeon)."]}}